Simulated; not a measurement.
{"formula": "Hf3Cu", "space_group": "Pm-3n", "property": "Bader charges", "method": {"name": "r²SCAN, with Bader's analysis of the density", "program": "our DFT code", "known_error": "In our tests on over 100 crystals, our DFT code's and VASP's mean charges of an element differed by 0.01 e in the median, and by about 0.3 e at most, in perchlorates, where our DFT code's match a calculation with all the electrons."}, "notes": ["A Bader charge is not an oxidation state: in a salt it's usually smaller, and in an alloy it also counts how the atoms share the space.", "Our own script averages the atoms' charges, and gives any maximum of the density on a bond between two like atoms of a non-metal or metalloid to those atoms.", "Electrons between the atoms, as in an electride, count as an atom's unless the density has a maximum there.", "The values leave out spin–orbit coupling."], "caution": "The crystal's structure or ground state is in some doubt; see the notes after the results.", "structure": {"cell": {"a": 5.364}, "sites": [["Hf", "6c", 0.25, 0, 0.5], ["Cu", "2a", 0, 0, 0]], "relaxed_in": "r²SCAN", "starting_structure": "a guess, made by putting other elements into a known structure and scaling its cell"}, "values": {"mean_charges_e": {"Hf": 0.52, "Cu": -1.55}, "mean_basin_volumes_Å3": {"Hf": 18.7, "Cu": 21.1}}, "ground_state": {"method": "r²SCAN", "program": "our DFT code", "energy_above_hull_meV_per_atom": 193, "magnetic_order": "none"}, "notes_on_the_results": {"notes": ["The remaining notes are on the crystal's structure and ground state.", "Another structure of this formula, one from Alexandria in space group P4/mmm, lies 152 meV per atom below the crystal."]}, "run_times": {"this_property": ["Our DFT code, r²SCAN single point with Bader charges (8 atoms, 9×9×9 k-mesh): 26 s on 4 vCPUs (Intel Xeon)."]}}